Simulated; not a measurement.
{"formula": "Bi2GeSe4", "space_group": "R-3m", "property": "point defect", "of": {"defect": "Se vacancy", "site": ["Se", "6c", 0, 0, 0.1307]}, "method": {"name": "HSE06 supercell at one k-point, with the atoms held where r²SCAN+rVV10 left them after a search in PBEsol, and corrected for its size", "program": "VASP 6.6.1, with our DFT code for the band gap and the permittivities, and pydefect 0.10.1 for the correction", "known_error": "Seven anion vacancies' levels were 0.5 eV from measured ones on average."}, "notes": ["A shallow level's depth isn't the hybrid's own, since the model takes its mass and permittivity from the study in r²SCAN.", "The remaining notes are on the crystal's structure and ground state.", "The ground state's two gaps alone don't show whether spin–orbit coupling has inverted the bands.", "Without spin–orbit coupling, the gap in r²SCAN+rVV10 of a compound of Pb, Bi or Po can be far wider than the real one, as it is in PbTe and Bi₂Te₃.", "With spin–orbit coupling a gap in r²SCAN+rVV10 is usually too narrow, unless the bands are inverted, so it needn't be nearer the real one than the gap without."], "caution": "Some of these results are doubtful; see the notes after them.", "values": {"host_band_gap_eV": 0.86, "stable_charges": [2, 1, 0], "further_charges_may_be_stable": true, "transition_levels": [{"charges": "+2/+1", "above_valence_band_eV": 0.86, "below_conduction_band_eV": 0.0, "kind": "shallow donor"}, {"charges": "+1/0", "above_valence_band_eV": 0.86, "below_conduction_band_eV": 0.0, "kind": "shallow donor"}]}, "structure": {"cell": {"a": 4.092, "c": 39.115}, "sites": [["Bi", "6c", 0, 0, 0.4237], ["Ge", "3a", 0, 0, 0], ["Se", "6c", 0, 0, 0.1307], ["Se", "6c", 0, 0, 0.2935]], "relaxed_in": "r²SCAN+rVV10", "starting_structure": "a calculated one from the Alexandria database"}, "ground_state": {"method": "r²SCAN+rVV10", "program": "our DFT code", "energy_above_hull_meV_per_atom": 27, "magnetic_order": "none"}, "notes_on_the_results": {"notes": ["Charges from +2 to 0 were calculated, in a supercell of 49 atoms whose images lie 10.8 Å apart. There, at one mean-value k-point, away from Γ, VASP relaxed eight defect structures with PBEsol, and then, with r²SCAN+rVV10, the best at each charge that the defect held. A relaxation stops, often at its first step in the second functional, once it is predicted to gain under 4 meV more in the first or 8 meV in the second, and that gain is counted. One that runs out of steps may have up to 50 meV left. The size correction (after Kumagai and Oba) uses a static permittivity taken as 20 to over 200 by axis. In our DFT code's perturbation theory with r²SCAN a polar vibration is too near zero in frequency to fix the permittivity, and that vibration is taken as real and very soft. Of two sites it is on the one that is lowest at a charge of +2, by 0.29 eV in PBEsol. Its other charges were started only there, and on another site its levels may differ.", "VASP then ran HSE06 on three of the defect's structures and on the perfect cell, with the atoms held. Those are the states that were stable in r²SCAN or might become so, and the hybrid hasn't tested any other charge. The valence-band top is the perfect cell's highest level, moved by r²SCAN's step from its k-point to the true top, and the gap of 0.9 eV is HSE06's by our DFT code. These values leave out spin–orbit coupling, which narrows the ground state's gap by 0.46 eV.", "As the Fermi level rises through the gap, the defect's charge goes from +2 to +1, then 0. (+2/+1) is shallow: no deeper state of its electron was found, and a hydrogen-like model with a calculated band mass of 0.2 free-electron masses binds it by under 0.01 eV. (+1/0) is shallow: no deeper state of its electron was found, and a hydrogen-like model with a calculated band mass of 0.2 free-electron masses binds it by under 0.01 eV. No negative state was found to be stable in the gap.", "Counting from the valence-band top, the study from r²SCAN+rVV10's energies, in the same gap, has (+2/0) at 0.67 eV.", "At a charge of +2, its 3 nearest Bi (at first 2.84 Å away) move about 0.15 Å outwards.", "No run was made at a negative charge, since the search stops where PBEsol shows no level of the defect's own for more electrons, so such a state isn't ruled out."]}, "run_times": {"this_property": ["Our DFT code, r²SCAN single point, 2 runs (7 atoms): 9 s (64 k-points) and 13 s (256 k-points) on 4 vCPUs (AMD EPYC).", "Our DFT code, r²SCAN single point with band energies, 2 runs (7 atoms, 64 k-points): 7 s (bands at 3 k-points) and 14 s (bands at 49 k-points) on 4 vCPUs (AMD EPYC).", "Our DFT code, HSE06 single point with band energies (7 atoms, 100 k-points, bands at 4 k-points): 62 s on 16 vCPUs (AMD EPYC).", "Our DFT code, r²SCAN single point with band energies (7 atoms, 98 k-points, bands at 4 k-points): 7 s on 4 vCPUs (AMD EPYC).", "Our DFT code, r²SCAN DFPT Γ-point phonons, permittivity and Born charges with their ground state (7 atoms, 256 k-points, 800-point k-mesh for the density and further k-points of its own for the field's response): 81 s on 16 vCPUs (AMD EPYC).", "Our DFT code, r²SCAN DFPT Γ-point phonons with their ground state (7 atoms, 968 k-points): 91 s on 16 vCPUs (AMD EPYC).", "pydefect, finite-size charge corrections, 9 runs: 2 to 4 s each on 4 vCPUs (AMD EPYC), summing to 25 s.", "Its runs, timed or not, include those on the perfect crystal, and the semilocal search for the defect's structures."]}}